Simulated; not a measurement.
{"formula": "Ag4P2S7", "space_group": "C2/c", "property": "self-trapping of a carrier as a small polaron", "of": {"carrier": "hole"}, "method": {"name": "r²SCAN supercell at one k-point, searched from several distortions in PBEsol, with the carrier's self-interaction avoided by taking its energy from an orbital of the distorted, neutral cell and its forces from a run with a twentieth of it", "program": "VASP 6.6.1, with our DFT code for the permittivities", "known_error": "In 34 cases in oxides and halides, of which only three were free holes, it agreed with measurement on whether a carrier traps itself."}, "notes": ["Only a few of the crystal's bonds and sites were distorted, so a trap elsewhere isn't ruled out.", "The remaining notes are on the crystal's structure and ground state.", "r²SCAN puts Cu's and Ag's filled d levels too high, so such a compound's gap is typically 0.6 to 1.1 eV too narrow, and can close."], "values": {"trapping_energy_eV": 0.0}, "structure": {"cell": {"a": 10.881, "b": 6.547, "c": 16.333, "beta": 106.73}, "sites": [["Ag", "8f", 0.0394, 0.2153, 0.0538], ["Ag", "8f", 0.2421, 0.2084, 0.662], ["P", "8f", 0.1088, 0.1779, 0.8567], ["S", "4e", 0, -0.0024, 0.25], ["S", "8f", 0.0047, 0.3654, 0.5993], ["S", "8f", 0.1731, 0.064, 0.4359], ["S", "8f", 0.2439, 0.1786, 0.1766]], "relaxed_in": "r²SCAN", "starting_structure": "a measured one from the Crystallography Open Database"}, "ground_state": {"method": "r²SCAN", "program": "our DFT code", "energy_above_hull_meV_per_atom": 0, "magnetic_order": "none"}, "notes_on_the_results": {"notes": ["The supercell has 78 atoms, and its images lie 10.9 Å apart. In that cell, at one mean-value k-point, away from Γ, VASP relaxed six starting distortions with PBEsol, in which none bound the hole, and then the likeliest of them with r²SCAN. In r²SCAN, at that k-point, the undistorted cell's highest filled orbital is 59% on S and 41% on Ag, counting only what lies within spheres about the atoms.", "No self-trapped hole was found. From the likeliest starting structure it spread too far to count as localised in both functionals, even when the forces that it exerts on the atoms were artificially increased. So the trapping energy is given as 0. A large polaron, wider than the cell, isn't ruled out.", "A starting distortion around a single atom was calculated for S and Ag, and for no other element. A lower state may have been missed, since the starting structures covered two of the four sites of S."]}, "run_times": {"this_property": ["Our DFT code, r²SCAN single point (26 atoms, 15 k-points): 15 s on 4 vCPUs (AMD EPYC).", "Our DFT code, r²SCAN DFPT Γ-point phonons, permittivity and Born charges with their ground state (26 atoms, 32 k-points, further k-points of its own for the field's response): 2.5 min on 16 vCPUs (AMD EPYC).", "pydefect, finite-size charge corrections: 2 s on 4 vCPUs (Intel Xeon)."]}}